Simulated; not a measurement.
{"formula": "YSi2", "space_group": "P6/mmm", "property": "dilute substitutional solute", "of": {"solute": "In"}, "method": {"name": "r²SCAN supercell, relaxed in a fixed cell and corrected for its strain", "program": "dft", "known_error": "In pure non-magnetic metals, plain r²SCAN missed 22 measured heats of solution by 0.13 eV on average and up to 0.5, 32 changes of volume by 0.6 Å³ and up to 3.8, with transition metals' the worst, and 18 bindings with a vacancy by 0.07 eV and up to 0.2, and all three heats at saturation were 0.3 to 0.7 eV too high; no compound was checked."}, "notes": ["One atom of In took the place of one of Si or Y in a supercell of 48 atoms that repeats every 10.7 Å, and the atoms were relaxed in the fixed cell. Each of two unlike sites was calculated.", "No site between the atoms was calculated. Each relaxation kept its starting symmetry, so a lower form with less would have been missed. Zero-point motion and the entropy of vibrations are left out.", "Only the kinds of vacancy beside the solute were calculated, and the host's commonest may be another.", "The remaining notes are on the crystal's structure and ground state.", "A real form can lie above another if it is made at high pressure or temperature. DFT can also misrank two forms, as r²SCAN puts rutile above anatase, and hcp Co above bcc."], "caution": "Some of these results are doubtful; see the notes after them.", "structure": {"cell": {"a": 4.066, "c": 4.002}, "sites": [["Y", "1a", 0, 0, 0], ["Si", "2d", "1/3", "2/3", 0.5]], "relaxed_in": "r²SCAN", "starting_structure": "a calculated one from the Materials Project"}, "values": {"replaces": "Si", "heat_of_solution_from_its_element_eV": 0.52, "chemical_potential_of_the_replaced_atom_for_that_heat_from_its_element_eV": 0.0, "heat_of_solution_at_saturation_eV": 0.58, "change_of_volume_Å3_per_solute_atom": 14.0, "strongest_binding_with_a_neighbouring_vacancy_eV": 0.49, "that_vacancy_is_of": "Si"}, "ground_state": {"method": "r²SCAN", "program": "dft", "energy_above_hull_meV_per_atom": 96, "magnetic_order": "none"}, "notes_on_the_results": {"notes": ["Its heat of solution on Si is 0.52 eV, counted from tetragonal In (space group I4/mmm). That is for the growth of the host that favours the solute most, with a chemical potential, counted from the element at 0 K, of 0.00 eV for Si, in equilibrium with solid Y₃Si₅ from our own calculations. It would be 1.72 eV on Y, in the growth that favours each. At saturation the heat on Si is 0.58 eV, with chemical potentials, counted from the elements at 0 K, of −0.06 eV for In and 0.00 eV for Si, in equilibrium with solid Y₃Si₅ from our own calculations and solid YIn₃ from the Materials Project. That heat depends on how stable solid Y₃Si₅ really is, for which only a predicted structure was used. The higher that is, the less dissolves. The host lies 96 meV per atom above its competing phases, which set the chemical potentials. Its own atoms' are on average that much higher, and one element's may be several times that, which would shift the heats.", "Relaxing moves the nearest atoms: 3 Si by 0.16 Å outwards on average. By the cell's stress and the host's bulk modulus, each atom of In would swell the crystal by 14.0 Å³, or 73% of a mean atom's volume. For the fixed cell's strain, 0.04 eV has been taken off its energy there. For so large a misfit, larger cells changed the heats by up to 0.2 eV in our tests. No moment was put on the solute.", "Its binding energy with a vacancy of Si at 2.35 Å is 0.49 eV, so they attract. There the In, which is on Si, moves 0.82 Å towards the empty site, which is 35% of the way. That is counted from the solute and the vacancy in cells of their own, with every cell corrected for its strain.", "The remaining notes are on the crystal's structure and ground state.", "Another structure of this formula, one from the Materials Project in space group I4_1/amd, lies 17 meV per atom below the crystal."]}, "run_times": {"this_property": ["Choice of a supercell: 3 s on 16 vCPUs (AMD EPYC).", "r²SCAN single point, 3 runs (3 atoms, 3,072 k-points): 8 to 15 s each on 4 vCPUs (AMD EPYC), summing to 38 s.", "r²SCAN single point (48 atoms, 192 k-points): 4 s on one H100 GPU.", "r²SCAN single point, 3 runs (192 k-points): from 65 s (48 atoms) to 1.9 min (47 atoms) on 16 vCPUs (AMD EPYC), summing to 4.6 min.", "r²SCAN relaxation in a fixed cell, 6 runs (16 k-points): from 14 s (48 atoms, 4 steps) to 37 s (47 atoms, 7 steps) on 16 vCPUs (AMD EPYC), summing to 2.4 min.", "r²SCAN relaxation in a fixed cell, 2 runs (48 atoms, 16 k-points): 3 s (4 steps) and 4 s (5 steps) on one H100 GPU.", "Together these used 1.9 vCPU-hours and 10 s of an H100.", "Its runs, timed or not, include those on the perfect crystal, but not any shared ones behind its elements' energies and its competing phases."]}}